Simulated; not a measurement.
{"formula": "Ba8Bi3AsBr4", "space_group": "R-3m", "property": "Bader charges", "method": {"name": "r²SCAN+rVV10, with Bader's analysis of the density", "program": "our DFT code", "known_error": "In our tests on over 100 crystals, our DFT code's and VASP's mean charges of an element differed by 0.01 e in the median, and by about 0.3 e at most, in perchlorates, where our DFT code's match a calculation with all the electrons."}, "notes": ["A Bader charge is not an oxidation state: in a salt it's usually smaller, and in an alloy it also counts how the atoms share the space.", "Our own script averages the atoms' charges, and gives any maximum of the density on a bond between two like atoms of a non-metal or metalloid to those atoms.", "The values leave out spin–orbit coupling.", "The remaining notes are on the crystal's structure and ground state.", "The ground state's two gaps alone don't show whether spin–orbit coupling has inverted the bands.", "Without spin–orbit coupling, the gap in r²SCAN+rVV10 of a compound of Pb, Bi or Po can be far wider than the real one, as it is in PbTe and Bi₂Te₃.", "With spin–orbit coupling a gap in r²SCAN+rVV10 is usually too narrow, unless the bands are inverted, so it needn't be nearer the real one than the gap without."], "values": {"mean_charges_e": {"Ba": 1.35, "Bi": -1.79, "As": -1.9, "Br": -0.88}, "mean_basin_volumes_Å3": {"Ba": 31.4, "Bi": 60.0, "As": 50.5, "Br": 45.0}}, "structure": {"cell": {"a": 9.967, "c": 23.071}, "sites": [["Ba", "6c", 0, 0, 0.2465], ["Ba", "18h", 0.161, 0.839, 0.5776], ["Bi", "9d", 0.5, 0, 0.5], ["As", "3b", 0, 0, 0.5], ["Br", "3a", 0, 0, 0], ["Br", "9e", 0.5, 0, 0]], "relaxed_in": "r²SCAN+rVV10", "starting_structure": "a calculated one from the Alexandria database"}, "ground_state": {"method": "r²SCAN+rVV10", "program": "our DFT code", "energy_above_hull_meV_per_atom": 47, "magnetic_order": "none"}, "run_times": {"this_property": ["Our DFT code, r²SCAN+rVV10 single point with Bader charges (16 atoms, 4×4×4 k-mesh): 75 s on 4 vCPUs (Intel Xeon)."]}}